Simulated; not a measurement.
{"material": "amorphous Ga₈₅Si₁₅ oxide", "nominal_atomic_percent": {"Ga": 33.01, "O": 61.17, "Si": 5.83}, "how_its_cells_were_made": "The learned potential PET-MAD-S 1.6 cooled 6 melts of about 103 atoms (starting temperature 2900 to 3100 K) at 64 to 69 K/ps, with its pressure corrected to DFT's, to 45% of their starting temperature, and then to 300 K in a few ps. VASP, in r²SCAN+rVV10 without spin, then relaxed each glass's atoms and volume at 0 K. Springs kept the hot anions from pairing. So fast a quench leaves more disorder than a real glass has, and the composition may really crystallise or unmix.", "cells": 6, "density": {"method": "The volume that VASP's r²SCAN+rVV10 gave after the learned potential's quench.", "known_error": "It was 4% from the measured density (root mean square) in 45 oxide glasses and dense films.", "g_per_cm3": 4.79}, "thermal_conductivity": {"method": "Calculated by the harmonic theory of Allen and Feldman, in r²SCAN+rVV10 without spin, by our plane-wave PAW DFT code. That relaxed each cell's atoms again at its volume, to 0.003 eV/Å, and found its force constants by perturbation theory, at 500 eV and Γ. They were interpolated to 4×4×4 wavevectors, with the long-ranged forces of the Born charges. A mode's diffusivity sums its couplings to the others by the heat flux, and we gave that sum's delta function a Gaussian's standard deviation of 1.1 to 1.2 meV, which is four spacings of the lower half of the modes. The modes have Bose–Einstein statistics, and the structure is frozen at every temperature. Anharmonicity, the long free paths of sound waves, any electrons' heat and a film's interfaces are left out.", "known_error": "It usually reads low, and it failed its check on films. For about 55 bulk oxide glasses at room temperature, it gave a median 0.8 of the measured value, and 0.65 to 1.1 for eight in ten. About a quarter of those were measured as diffusivities, which we multiplied by our own heat capacities. For 19 oxide and nitride films the median was 0.8 too, but that range was 0.5 to 1.6, and it predicted the changes between one laboratory's films no better than assuming none. In–Zn and In–Ga–Zn oxides read 0.45 to 0.75, and no oxide of Hf or Zr could be checked. Other temperatures are nearly unchecked, and the cold values can be much lower still, as Si₃N₄'s was at 100 K.", "numerical_tests": "In tests on three to fourteen oxide cells each, other k-points, a higher cutoff or HSE06 moved the value at 300 K by under 2%. Twice the atoms moved Al₂O₃'s by 2%, and SiO₂'s by −1 ± 8%. VASP's force constants, with our own sum, agreed within 3% in two cells.", "at_300_k_w_per_m_k": 0.843, "its_standard_error_over_the_cells": 0.02, "by_cell_at_300_k_w_per_m_k": {"1": 0.841, "2": 0.909, "3": 0.743, "4": 0.903, "5": 0.841, "6": 0.819}, "thermal_diffusivity_at_300_k_mm2_per_s": 0.341, "by_temperature_w_per_m_k": {"100 K": 0.468, "150 K": 0.623, "200 K": 0.724, "250 K": 0.794, "300 K": 0.843, "400 K": 0.904, "500 K": 0.938, "600 K": 0.959}}, "minimum_thermal_conductivity": {"method": "Cahill and Pohl's formula, for comparison, with the speeds of sound from Voigt's averages of VASP's r²SCAN+rVV10 elastic constants. For those a learned potential proposed how the ions follow a strain.", "known_error": "For about 75 oxides and nitrides, the value at 300 K was a median 1.0 times the measured one, and 0.7 to 1.6 for eight in ten. Such cells' Young's moduli average about a fifth under the measured ones, so the speeds are probably a tenth low.", "longitudinal_and_transverse_speeds_km_per_s": [5.57, 2.93], "at_300_k_w_per_m_k": 1.1, "at_high_temperature_w_per_m_k": 1.2}, "thermodynamics": {"method": "Our harmonic sums over the same r²SCAN+rVV10 modes of our DFT code, at constant volume.", "known_error": "They weren't checked against measurements. They leave out anharmonicity, expansion, the glass transition and the configurational entropy.", "heat_capacity_j_per_g_k": {"100 K": 0.208, "150 K": 0.314, "200 K": 0.399, "250 K": 0.465, "300 K": 0.516, "400 K": 0.584, "500 K": 0.626, "600 K": 0.652}, "vibrational_entropy_at_300_k_j_per_k_and_mole_of_atoms": 18.1, "zero_point_energy_mev_per_atom": 77.3}, "vibrations": {"method": "Our sums over the same harmonic r²SCAN+rVV10 modes and Allen–Feldman diffusivities of our DFT code, with the cells pooled. A participation ratio is 1 where all atoms share a mode's energy equally.", "known_error": "They weren't checked against measurements. In four cells of various glasses, VASP's wavenumbers agreed within about 5 cm⁻¹ (root mean square). So small a cell describes the lowest band poorly, and overstates a localised mode's participation ratio.", "columns": ["per cent of the modes", "their mean diffusivity in mm²/s", "per cent of the conductivity at 300 K", "their mean participation ratio at Γ", "per cent of the infrared intensity at Γ, by the Born charges of every cell"], "by_wavenumber_per_cm": {"0 to 100": [6.9, 0.703, 19.9, 0.34, 0.8], "100 to 200": [18.7, 0.463, 34.1, 0.38, 3.7], "200 to 300": [16.5, 0.355, 21.5, 0.42, 10.0], "300 to 400": [13.1, 0.244, 10.6, 0.38, 10.6], "400 to 500": [8.7, 0.147, 3.7, 0.23, 11.6], "500 to 600": [10.6, 0.192, 4.8, 0.24, 19.0], "600 to 700": [9.3, 0.182, 3.3, 0.19, 15.3], "700 to 800": [6.9, 0.136, 1.5, 0.12, 8.7], "800 to 900": [4.1, 0.079, 0.4, 0.06, 6.1], "900 to 1000": [2.9, 0.067, 0.2, 0.05, 6.4], "1000 to 1100": [1.7, 0.082, 0.1, 0.04, 5.5], "1100 to 1200": [0.6, 0.063, 0.0, 0.03, 2.3]}}, "dielectric_response": {"method": "Perturbation theory in r²SCAN+rVV10 by our DFT code, on a shifted 2×2×2 mesh, with the ions' part from the harmonic modes at Γ. One soft mode can dominate that part in a cell, so these are medians over every cell.", "known_error": "These weren't themselves checked against measurements. In 356 oxide cells both constants were a median 2% above those of a method in VASP, whose static constant erred by about 25% against measured oxides. That one was 1.6 to 1.8 times too high for five of nine films with much La or Zr, and only 0.4 to 0.6 of the four highest measured constants, those of Nb₂O₅, SrTa₂O₆, LaLuO₃ and a bismuth borate.", "electronic_dielectric_constant": 3.35, "static_dielectric_constant": 10.6, "mean_born_charges_e": {"Ga": 2.96, "O": -1.92, "Si": 3.29}}, "run_times": ["r²SCAN+rVV10 relaxation, perturbation theory with a field and Allen–Feldman sums in our DFT code, 6 runs (103 atoms): 407 to 648 s each on 16 vCPUs (AMD EPYC)."]}